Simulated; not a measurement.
{"formula": "Ga7AlO12", "space_group": "P-1", "property": "band gap under pressure", "method": {"name": "r²SCAN, from cells of slightly less and more volume with the shape and atoms relaxed, at 0 K", "program": "dft", "known_error": "In our tests of r²SCAN on nine mostly stiff crystals without moments, the gap's dE/d ln V was on average 1.0 eV from the measured one and its dE/dP 7 meV per GPa, though a soft crystal's error per GPa can be many times that."}, "notes": ["The remaining notes are on the crystal's structure and ground state.", "The gap in r²SCAN is typically 20 to 30% too narrow, by our tests."], "values": {"gap_slope_with_pressure_meV_per_GPa": 43.8, "gap_slope_with_log_volume_eV": -8.06, "least_direct_gap_slope_with_log_volume_eV": null, "hydrostatic_bulk_modulus_GPa": 184}, "structure": {"cell": {"a": 7.48, "b": 7.593, "c": 8.363, "alpha": 72.73, "beta": 75.3, "gamma": 67.4}, "sites": [["Ga", "2i", 0.0273, 0.291, 0.2881], ["Ga", "2i", 0.0935, 0.0899, 0.7048], ["Ga", "2i", 0.1635, 0.6586, 0.0444], ["Ga", "2i", 0.2259, 0.4576, 0.4614], ["Ga", "2i", 0.2768, 0.0415, 0.0368], ["Ga", "2i", 0.3427, 0.8434, 0.4545], ["Ga", "2i", 0.4102, 0.4113, 0.7969], ["Al", "2i", 0.4709, 0.21, 0.2102], ["O", "2i", 0.0376, 0.3103, 0.5267], ["O", "2i", 0.0516, 0.276, 0.0557], ["O", "2i", 0.1235, 0.8831, 0.618], ["O", "2i", 0.1249, 0.8677, 0.1315], ["O", "2i", 0.197, 0.4721, 0.6954], ["O", "2i", 0.2207, 0.4358, 0.2195], ["O", "2i", 0.2924, 0.0622, 0.2753], ["O", "2i", 0.3099, 0.0189, 0.8047], ["O", "2i", 0.3752, 0.6338, 0.3697], ["O", "2i", 0.3802, 0.6229, 0.878], ["O", "2i", 0.4496, 0.2231, 0.4359], ["O", "2i", 0.4619, 0.1936, 0.9779]], "relaxed_in": "r²SCAN", "starting_structure": "an ordered model of a disordered alloy, made by putting other elements into a structure from the Materials Project or the Crystallography Open Database and relaxing it with the learned potential PET-OMat"}, "ground_state": {"method": "r²SCAN", "program": "dft", "energy_above_hull_meV_per_atom": 2, "band_gap_eV": 3.23, "magnetic_order": "none"}, "notes_on_the_results": {"notes": ["With 2% less and more volume (steps of 0.02 in ln V), and the shape and atoms relaxed, the pressure changes by +3.83 and −3.54 GPa, which is a bulk modulus of 184 GPa. Each 1% of volume changes a by 0.34%, b by 0.38% and c by 0.29%, and the angles too.", "The r²SCAN gap changes by +162 meV when squeezed and by −160 meV when stretched, so dE/d ln V is −8.06 eV and dE/dP is 43.8 meV per GPa.", "The least direct gap is given no slope, since the cell folds the bands of a smaller one."]}, "run_times": {"this_property": ["r²SCAN relaxation in a fixed cell, 9 runs (40 atoms, 100 k-points): from 33 s (1 step) to 69 s (4 steps) on 16 vCPUs (AMD EPYC), summing to 8.4 min.", "r²SCAN single point with band energies, 3 runs (40 atoms, 3×3×3 k-mesh, bands at 54 k-points): 18 to 23 s each on 16 vCPUs (AMD EPYC), summing to 63 s.", "Together these used 2.5 vCPU-hours."]}}